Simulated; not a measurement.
{"formula": "LiEu4Ti3O12", "space_group": "P-1", "property": "plasma frequency and Fermi velocity", "method": {"name": "r²SCAN", "program": "The DFT code and BoltzTraP2 26.3.1", "known_error": "In our tests on 28 metals, its plasma frequencies missed the measured ones by 13% in the median and were mostly too high, most of all in the magnets Fe and FeSn, at 1.7 and 2.6 times the measured."}, "notes": ["BoltzTraP2 interpolated the bands from 1190 irreducible k-points. The sums over the Fermi surface are at 300 K, without spin–orbit coupling. The plasma frequency is Drude's, unscreened. All electrons are taken to have one mean free path λ, which isn't calculated. Correlations that make electrons heavier are left out.", "r²SCAN puts europium's filled 4f states too high, so the real crystal may be a semiconductor, with no Fermi surface.", "These are the figures of the magnetic order that is given, and can change much with that order.", "The remaining notes are on the crystal's structure and ground state.", "r²SCAN can make the volume of a compound of divalent Eu 5% too small. It also binds trivalent Eu too weakly, by about 0.6 eV for each Eu atom beyond its usual error, in our test against measurement.", "r²SCAN can choose the wrong magnetic order in a metal."], "caution": "The crystal's structure or ground state is in some doubt; see the notes after the results.", "values": {"plasma_frequency_eV": 0.4, "rms_fermi_velocity_1e5_m_per_s": 0.28, "resistivity_times_mean_free_path_1e-16_ohm_m2": 93.9, "lowest_plasma_frequency_eV": 0.31, "highest_plasma_frequency_eV": 0.48, "resistivity_times_mean_free_path_along_best_axis_1e-16_ohm_m2": 69.8, "resistivity_times_mean_free_path_along_worst_axis_1e-16_ohm_m2": 137, "spin_polarisation_of_current_percent": 100}, "structure": {"cell": {"a": 5.416, "b": 5.551, "c": 7.732, "alpha": 90.39, "beta": 90.53, "gamma": 89.97}, "sites": [["Li", "1a", 0, 0, 0], ["Eu", "2i", 0.0141, 0.4387, 0.2307], ["Eu", "2i", 0.4913, 0.9571, 0.2359], ["Ti", "1b", 0, 0, 0.5], ["Ti", "1e", 0.5, 0.5, 0], ["Ti", "1h", 0.5, 0.5, 0.5], ["O", "2i", 0.0892, 0.9746, 0.7353], ["O", "2i", 0.2129, 0.707, 0.4492], ["O", "2i", 0.2126, 0.6917, 0.0419], ["O", "2i", 0.2927, 0.2118, 0.4528], ["O", "2i", 0.3085, 0.213, 0.0396], ["O", "2i", 0.4157, 0.4819, 0.7448]], "relaxed_in": "r²SCAN", "starting_structure": "a guess, made by putting other elements into another crystal's structure, and relaxing or resizing it with learned potentials"}, "ground_state": {"method": "r²SCAN", "program": "dft", "energy_above_hull_meV_per_atom": 6, "magnetic_order": "ferromagnetic"}, "notes_on_the_results": {"notes": ["The plasma frequency is 0.48 eV at 18° from [1−10], 0.39 at 11° from [10−1] and 0.31 at 24° from [110], with a root mean square of 0.40.", "The resistivity times λ is 69.8 × 10⁻¹⁶ Ω m² at 17° from [1−10], 96.4 at 17° from [10−1] and 137 at 25° from [111], with a harmonic mean of 93.9.", "The mean plasma frequency is 0.40 eV for the majority spin and 0.00 eV for the minority spin, which add in squares. In these sums the two spins have 0.90 and 0.00 states per eV and atom. With one relaxation time, the current's spin polarisation is 100%, in favour of the majority spin.", "The remaining notes are on the crystal's structure and ground state.", "Its Eu has a moment of about 6 μB, which marks it as trivalent, or nearly so. The real trivalent ion has no moment in its ground state, since its orbital moment, which is left out here, cancels its spin. r²SCAN also puts its one empty majority-spin 4f level at or just above the Fermi level, which closes any real gap or makes it far too narrow.", "The ground state's Fermi level lies less than 0.1 eV above a gap of about 0.4 eV, with 1 electron between them for every 20 atoms, and about 0.2 eV below a gap of about 1.0 eV, with 3 holes between them for every 20 atoms. r²SCAN puts europium's filled 4f states too high, which often closes a gap, and then makes its magnetic order unreliable. In that functional the crystal's electrons nearly fill whole bands, so the real one may well be a semiconductor."]}, "run_times": {"this_property": ["r²SCAN single point with band energies, 9 runs (20 atoms, 420 k-points, spin-polarised): from 84 s (bands at 320 k-points) to 2.7 min (bands at 297 k-points) on 16 vCPUs (Intel Xeon), summing to 19 min.", "BoltzTraP2, band interpolation and Boltzmann transport, 3 runs (20 atoms, 6 bands): from 3 s (166 irreducible k-points) to 6 s (1,190 irreducible k-points) on 4 vCPUs (AMD EPYC), summing to 12 s.", "Together these used 5.0 vCPU-hours."]}}